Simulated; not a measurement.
{"formula": "Ba2Cd2O2TeSe", "space_group": "P3m1", "property": "lattice thermal conductivity", "of": {"temperature_K": 300}, "method": {"name": "the phonons' Boltzmann equation with three-phonon, four-phonon and isotope scattering, and wave-like tunnelling between branches, on forces from r²SCAN+rVV10", "program": "The DFT code, phono3py 4.13 and FourPhonon 1.3, with our own scripts for the force constants", "known_error": "In our test of r²SCAN near 300 K on 44 crystals that are bonded in three dimensions, it lay typically 13% above single crystals' measured values and 50% above polycrystals', and one in ten was off by a factor of 2."}, "notes": ["Te and Se are ordered here on sites with like surroundings, over which a real sample may mix them at random. The conductivity is the ordered model's. Scattering by disorder is left out, so the disordered alloy's may be several times lower, above all where it mixes unlike masses.", "The conductivity is a mean over directions, for the perfect lattice as it is at 0 K, whether or not that survives to this temperature.", "The force constants were fitted to the forces in 170 randomly displaced supercells, with Born charges found by perturbation theory with r²SCAN.", "The strongest bonds set the cubic forces' share, which says little of a loosely held atom.", "The carriers' medians are weighted by the heat that each mode carries, and that of the free path needn't be the product of the other two. These medians follow whichever modes still carry the heat, so more scattering can raise them.", "Branches are counted from the lowest at each wavevector.", "The phonons' mesh has 1,445 wavevectors, and a listed mode's share of the heat is that of all its equivalent wavevectors together. The modes nearest Γ also stand for the longer waves that the mesh misses, so their shares, and those of the lowest frequencies, depend on the mesh.", "Tunnelling between branches is in the conductivity, and is left out of the shares of the heat and of the medians.", "An element's sites are numbered in the order in which the structure lists them.", "Wavevectors q are in the reciprocal axes of the conventional cell.", "The values leave out spin–orbit coupling.", "The remaining notes are on the crystal's structure and ground state.", "The gap of an oxide of Zn, Cd, In or tetravalent Sn in r²SCAN+rVV10 is often half the real one.", "With spin–orbit coupling a gap in r²SCAN+rVV10 is usually too narrow, so it needn't be nearer the real one than the gap without."], "values": {"conductivity_W_per_m_K": 2.7, "conductivity_by_axis_W_per_m_K": {"a": 3.3, "b": 3.3, "c": 1.7}, "isotopically_pure_conductivity_W_per_m_K": 2.8, "conductivity_in_100_nm_grains_W_per_m_K": 1.9, "conductivity_by_axis_within_one_100_nm_grain_W_per_m_K": {"a": 2.3, "b": 2.3, "c": 1.1}, "frequency_below_which_heat_is_carried_in_100_nm_grains_cm-1": {"50%": 51, "90%": 124}, "percent_of_heat_by_the_lowest_three_branches_in_100_nm_grains": 44, "lattice_thermal_diffusivity_mm2_per_s": 1.9, "isochoric_heat_capacity_MJ_per_m3_K": 1.47, "heat_carriers": {"median_free_path_nm": 18, "median_speed_km_per_s": 1.7, "median_lifetime_ps": 12, "percent_of_heat_capacity_that_carries_half_the_heat": 2.4}, "frequency_below_which_heat_is_carried_cm-1": {"50%": 39, "90%": 108}, "percent_of_heat_by_frequency_cm-1": {"0 to 50": 61, "50 to 100": 27, "100 to 150": 6, "150 to 200": 1, "200 to 250": 0, "250 to 300": 2, "over 300": 3}, "percent_of_heat_by_branch": {"1": 22, "2": 16, "3": 19, "4": 5, "5": 7, "6": 4, "7 to 24": 28}, "modes_that_carry_the_most_heat": [{"branch": 1, "at": "q = (1/17, 0, 0)", "equivalent_wavevectors": 6, "frequency_cm-1": 9, "speed_km_per_s": 1.7, "lifetime_ps": 390, "percent_of_heat": 6.3}, {"branch": 3, "at": "q = (1/17, 0, 0)", "equivalent_wavevectors": 6, "frequency_cm-1": 20, "speed_km_per_s": 3.7, "lifetime_ps": 76, "percent_of_heat": 5.7}, {"branch": 3, "at": "q = (1/17, 0, 1/5)", "equivalent_wavevectors": 6, "frequency_cm-1": 27, "speed_km_per_s": 3.6, "lifetime_ps": 30, "percent_of_heat": 1.9}, {"branch": 3, "at": "q = (0, 1/17, 1/5)", "equivalent_wavevectors": 6, "frequency_cm-1": 26, "speed_km_per_s": 3.5, "lifetime_ps": 29, "percent_of_heat": 1.7}, {"branch": 3, "at": "q = (1/17, 1/17, 0)", "equivalent_wavevectors": 6, "frequency_cm-1": 33, "speed_km_per_s": 3.2, "lifetime_ps": 36, "percent_of_heat": 1.5}, {"branch": 2, "at": "q = (1/17, 0, 0)", "equivalent_wavevectors": 6, "frequency_cm-1": 11, "speed_km_per_s": 2.0, "lifetime_ps": 62, "percent_of_heat": 1.4}, {"branch": 3, "at": "q = (0, 0, 1/5)", "equivalent_wavevectors": 2, "frequency_cm-1": 17, "speed_km_per_s": 3.3, "lifetime_ps": 58, "percent_of_heat": 1.3}, {"branch": 1, "at": "q = (1/17, 0, 1/5)", "equivalent_wavevectors": 6, "frequency_cm-1": 13, "speed_km_per_s": 1.8, "lifetime_ps": 77, "percent_of_heat": 1.2}], "heat_capacity_weighted_anharmonic_linewidth_percent_of_frequency": 1.8, "cubic_forces_at_classical_thermal_displacements_percent_of_harmonic": 24, "four_phonon_percent_of_heat_carrying_phonons_scattering": 11, "tunnelling_percent_of_conductivity": 2}, "structure": {"cell": {"a": 4.367, "c": 12.776}, "sites": [["Ba", "1a", 0, 0, 0], ["Ba", "1b", "1/3", "2/3", 0.4806], ["Cd", "1c", "2/3", "1/3", 0.2657], ["Cd", "1c", "2/3", "1/3", 0.7859], ["O", "1c", "2/3", "1/3", 0.4317], ["O", "1c", "2/3", "1/3", 0.9519], ["Te", "1a", 0, 0, 0.6909], ["Se", "1b", "1/3", "2/3", 0.1919]], "relaxed_in": "r²SCAN+rVV10", "starting_structure": "a calculated one from the Open Quantum Materials Database"}, "ground_state": {"method": "r²SCAN+rVV10", "program": "dft", "energy_above_hull_meV_per_atom": 4, "magnetic_order": "none"}, "notes_on_the_results": {"notes": ["The conductivity would be 14% higher without four-phonon scattering, and 4% lower in the relaxation-time approximation.", "Our own correction for the longest sound waves, which phono3py's mesh samples poorly, gives 10% of the conductivity.", "The grains' walls are taken to scatter every phonon. The conductivity in grains includes 0.06 W/(m K) of tunnelling, which was calculated again with the walls' scattering added to the modes' widths. The values by axis within one grain include tunnelling.", "By the fitted force constants, the lowest optical mode at Γ is 41 cm⁻¹, moving the atoms mostly perpendicular to c, with 48% of its kinetic energy on Cd (24% on Cd1 and 24% on Cd2), 22% on Te, 16% on Ba (12% on Ba2) and 13% on Se; and the lowest mode of the waves that double the cell, at A, is 25 cm⁻¹, moving the atoms mostly perpendicular to c, with 33% of its kinetic energy on Cd (28% on Cd2), 31% on Ba (31% on Ba1) and 28% on Te. Under 40 cm⁻¹ the fit can be off by tens of cm⁻¹, and can hide a weak instability. A mode can be low because its atoms are heavy, so these shares needn't show which atom is held most loosely.", "A separate calculation of its harmonic spectrum, by frozen waves, found no imaginary mode at its own wavevectors."]}, "run_times": {"this_property": ["Drawing of randomly displaced supercells: 1 s on 4 vCPUs (AMD EPYC).", "r²SCAN+rVV10 single point, 174 runs: from 7 s (32 atoms, 2×2×2 k-mesh) to 54 s (40 atoms, 12 k-points) on 16 vCPUs (Intel Xeon), summing to 50 min.", "r²SCAN DFPT permittivity and Born charges with their ground state (8 atoms, 144 k-points, further k-points of its own for the field's response): 26 s on 16 vCPUs (Intel Xeon).", "phono3py and FourPhonon, phonon Boltzmann transport with three-phonon scattering and randomly sampled four-phonon processes, after a fit of force constants to given forces (8 atoms, 1,445 three-phonon q-points): 5.5 min on 16 vCPUs (AMD EPYC).", "Together these used 15 vCPU-hours."]}}